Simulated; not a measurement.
{"film": "porous organosilicate glass (SiCOH) with two methyl groups to three Si", "gas": "N₂", "method": "Plane-wave PAW DFT in VASP 6.6.1, at Γ, in fixed periodic cells with one neutral molecule or atom of the gas. The learned potential PET-MAD-S 1.6, with D3, proposed the sites and paths, and chose the optimiser's steps. Any structure here was then relaxed on r²SCAN+rVV10's own forces, with a cutoff of 400 eV and VASP's standard PAW datasets for most non-metals. Those settings also gave the vibrations, and leave multiple bonds such as N₂'s about 1% too long. Energies are single points at those structures, with more accurate datasets and a cutoff of 600 eV, in r²SCAN+rVV10, rev-vdW-DF2, PBE0-D3(BJ) and r²SCAN. The last lacks long-range dispersion, and any of them may prefer another site or path than the first's. Spin is assumed to be absent. Energies have no zero-point or thermal term, unless they say so.", "cells": "The film is modelled by 5 periodic cells, with no surface, which were chosen from 12 for a low energy and a wide gap. Each was built from chosen groups, with no dangling bond, by Wooten, Winer and Weaire's bond switching on our own rough springs, at a chosen 1.12 g/cm³ and around a pore about 1 nm wide, so its chemistry is assumed, and a deposited film has more defects. The learned potential PET-MAD-S 1.6 then relaxed each, with or without a brief anneal, and kept whichever of 50 or more local disturbances lowered it, and r²SCAN+rVV10 relaxed it to zero stress. This case tried 5 of them, with their atoms relaxed again in VASP.", "check_against_measurements": "This case has no verdict of its own. r²SCAN+rVV10's medians, with zero-point energy, were compared with measurements by marks that were set beforehand. Plain, melt-quenched amorphous SiO₂ passes, against silica glass. For He, Ne, H₂, O₂, Ar and N₂ the barriers to diffusion are off by 0.11 eV (14%) on average, and the permeabilities, at 200 to 1,000 °C, by a factor of 5. With Kr too, the permeabilities' activation energies are off by 0.16 eV (19%). Ar's barriers are too high, and O₂'s and N₂'s too low. SiO₂ of ordinary density that was built by bond switching is too open: its permeabilities are about 30 times too high, and their activation energies just miss their mark of 25%. A looser set of four barriers to diffusion, whose real films may differ from these cells, is off by 44%, and misses its mark of 35%. He's in amorphous ZrSiO₄ is within 1%, and water's is too low by under 10% in SiO₂ and by about a quarter in porous SiCOH, but H₂'s in hydrogenated carbon is six times too high. Against membranes that probably have pores or defects, with no mark, the activation energies of He and H₂ in SiC:H are six to eight times too high, and in the most methylated SiCOH, He's is about 20% too high and CO₂'s a third of the measured one. So a deposited film may pass a gas far more easily than these cells do.", "known_errors": "These are of the barrier to permeation in r²SCAN+rVV10, with percentages of the values' mean size. A case's cells scatter by 0.42 eV (37%) on average, as a standard deviation, so a median of five is itself rough. In cells of 22 films, nearly all of light elements, eight k-points or single points in a second code (our DFT code) each moved it by under 0.01 eV (under 1%) on average. Relaxing at the final settings moved it by 0.02 eV (1%), mostly through one cell that fell by a fifth. In the learned potential, eight copies of the cell with one molecule lowered it by 0.04 eV (3%) on average, and by up to 0.12 eV, in the 20 that converged. A harder search from another seed gave the same value, to 0.03 eV, in 24 of 28 cells, a lower one in two, a higher one in one, and no path in one. ", "film_alone": {"atoms_in_a_cell": {"Si": 27, "C": 18, "O": 45, "H": 54}, "density_g_per_cm3": 1.32, "median_gap_at_Γ_eV": {"r²SCAN+rVV10": 6.24, "rev-vdW-DF2": 5.26, "PBE0-D3(BJ)": 7.77, "r²SCAN": 6.38}}, "definitions": "A cell's path is the lowest that was found on which the gas can go on without end, in any one direction, through the periodic film. A window is a narrow place between two voids, and a top is a maximum of the energy along a path. The barrier to permeation is the highest top's energy minus the free gas's, and is negative where the whole path lies below that. The barrier to diffusion is that top's energy minus the cell's lowest site's, for a gas that has come to equilibrium among the sites. The gas has to stay whole, with no new covalent bond, though it may bind to a metal's ion, and H₂O, NH₃, HF and H₂ to any cation. Nothing here includes pinholes, cracks, grain boundaries, pores wider than a cell or transport after a reaction, any of which can carry far more in a real film. The potential searched the windows, dropping any hop in which the gas reacts, and it alone shows that a path joins up. DFT converged those of its tops that could be the highest, and their rivals, and then relaxed to both sides of the highest. A ring is a loop of the film's bonds at that top. The gas is followed in straight lines from the top to the minima on both sides, and may cross the smallest ring well before or after the top, which counts only if that ring is still whole. A larger ring is also named if one was found around the gas at the top. A top's lowest vibration is taken for the one along the path, and is left out. The gas's vibrations are harmonic, with the film held. One whose force constant is negative or under 0.05 eV/Å² is listed as soft, and is raised to that wherever it's used. The film's strain energy is that of its atoms as they stand, with the gas taken away, minus the relaxed film's. Two of the film's atoms count as bonded up to 0.33 Å beyond their covalent radii's sum, but not a metal to a metal, Si or Ge, nor two cations that only share an edge. A bond is listed as broken or made only if their distance also changes by more than 0.5 Å.", "cells_with_a_value": 5, "doubts": ["Some of these results are doubtful; see the notes after them."], "median_barrier_to_permeation_eV": {"r²SCAN+rVV10": -0.12, "rev-vdW-DF2": -0.11, "PBE0-D3(BJ)": -0.13, "r²SCAN": -0.02}, "methods_with_dispersion_agree_on_that": {"on_the_sign": true, "spread_eV": 0.02, "as_a_percent_of_r²SCAN+rVV10's": 17}, "median_barrier_to_diffusion_eV": {"r²SCAN+rVV10": 0.08, "rev-vdW-DF2": 0.08, "PBE0-D3(BJ)": 0.08, "r²SCAN": 0.02}, "r²SCAN+rVV10's_medians_with_the_gas's_zero-point_energy_eV": {"permeation": -0.11, "diffusion": 0.07}, "rough_permeability": {"about": "By transition-state theory at each cell's highest top alone: (kT/h) × (q_top/q_gas) × exp(−E/kT) × L²/(3V) ÷ RT. E is the barrier to permeation with no zero-point energy, L the path's repeat and V the cell's volume. q_top is the partition function of the gas's vibrations there, less the lowest, and q_gas the free ideal gas's in a unit volume, both from the bottoms of their wells. Every method takes r²SCAN+rVV10's vibrations. For a dilute gas, the flux through a film is this times the difference in pressure, divided by the thickness. It leaves out other paths and tops, tunnelling, the film's own motion and any change in the film on heating. It's therefore uncertain by a power of ten at best, and by many where the barrier is high, the film is cold or the cells differ. The barrier to diffusion is so low here that the gas would hardly hop, and this may be far too high.", "median_log10_of_mol_per_m_s_Pa": {"25 °C": {"r²SCAN+rVV10": -11.4, "rev-vdW-DF2": -11.5, "PBE0-D3(BJ)": -11.2, "r²SCAN": -13.2}, "200 °C": {"r²SCAN+rVV10": -11.8, "rev-vdW-DF2": -12.0, "PBE0-D3(BJ)": -11.8, "r²SCAN": -13.0}, "400 °C": {"r²SCAN+rVV10": -12.1, "rev-vdW-DF2": -12.2, "PBE0-D3(BJ)": -12.0, "r²SCAN": -12.9}}, "r²SCAN+rVV10's_in_each_cell": {"25 °C": [-11.4, -12.1, -11.3, -11.4, -11.1], "200 °C": [-11.9, -12.5, -11.7, -11.7, -11.8], "400 °C": [-12.1, -12.6, -11.9, -11.9, -12.1]}}, "by_cell": {"cell 1": {"search": "The potential tried 74 windows and relaxed 109 hops among 113 sites, in 30,649 force calls. The path repeats after 13.3 Å. DFT was run at 7 of its 9 tops, and at 9 of rival paths.", "highest_top": {"energy_above_the_free_gas_eV": {"r²SCAN+rVV10": -0.12, "rev-vdW-DF2": -0.11, "PBE0-D3(BJ)": -0.13, "r²SCAN": -0.02}, "r²SCAN+rVV10": {"it_is": "the highest of a few structures that were relaxed across the path, as no saddle converged near the proposed one", "zero-point_energy_above_the_free_gas's_eV": 0.01, "gas's_wavenumbers_per_cm": ["soft", 40, 60, 80, 2500], "gas's_bonds_Å": [1.112], "nearest_contacts_Å": "N···H 2.87, N···H 3.10, N···H 3.14, N···H 3.16, N···H 3.17, N···H 3.21", "gas's_Bader_charge": -0.01, "from_its_centre_to_the_untouched_film's_nearest_atom_Å": 2.82, "film's_largest_move_Å": "H 0.11", "film's_strain_energy_eV": 0.0, "film's_bonds_changed": "none", "gas's_atoms_from_its_centre_Å": "N -0.11 0.38 -0.40; N 0.11 -0.38 0.40", "film's_atoms_within_4_Å_of_that_centre": "H -2.01 1.46 1.46; H 1.47 -1.84 -2.06; H -2.52 -1.77 -0.83; H 2.26 -0.27 -2.30; H 2.83 -1.36 -1.03; H -1.52 -3.04 -0.11; H -2.30 -1.59 2.00; C 2.43 -1.32 -2.05; H -0.86 2.40 2.42; C -1.80 2.45 1.86; H -1.65 3.13 1.01; C -2.48 -2.83 -0.59; H -3.24 0.60 -2.02; H -2.93 2.21 -1.35"}}, "barrier_to_diffusion_eV": {"r²SCAN+rVV10": 0.08, "rev-vdW-DF2": 0.09, "PBE0-D3(BJ)": 0.08, "r²SCAN": 0.02}, "the_step_across_that_top_in_r²SCAN+rVV10": {"gas's_move_Å": 0.8, "film's_largest_move_Å": 0.1, "top_above_the_minima_on_its_two_sides,_at_the_relaxations'_settings_eV": [0.0, 0.0]}}, "cell 2": {"search": "The potential tried 74 windows and relaxed 73 hops among 87 sites, in 24,798 force calls. The path repeats after 13.3 Å. DFT was run at 9 of its 9 tops, and at 7 of rival paths.", "highest_top": {"energy_above_the_free_gas_eV": {"r²SCAN+rVV10": -0.12, "rev-vdW-DF2": -0.11, "PBE0-D3(BJ)": -0.13, "r²SCAN": 0.0}, "r²SCAN+rVV10": {"it_is": "the highest of a few structures that were relaxed across the path, as no saddle converged near the proposed one", "zero-point_energy_above_the_free_gas's_eV": 0.02, "gas's_wavenumbers_per_cm": [40, 70, 80, 80, 2500], "gas's_bonds_Å": [1.112], "nearest_contacts_Å": "N···H 2.81, N···H 2.89, N···H 2.93, N···H 3.01, N···H 3.10, N···H 3.24", "gas's_Bader_charge": -0.01, "from_its_centre_to_the_untouched_film's_nearest_atom_Å": 2.56, "film's_largest_move_Å": "H 0.27", "film's_strain_energy_eV": 0.02, "film's_bonds_changed": "none", "gas's_atoms_from_its_centre_Å": "N -0.42 0.15 -0.33; N 0.42 -0.15 0.33", "film's_atoms_within_4_Å_of_that_centre": "H 1.57 0.81 -2.19; H -1.32 -2.46 0.79; H -0.95 2.60 1.09; H 2.29 -0.81 -2.04; H -2.79 -1.57 0.38; C 2.06 0.00 -2.74; C -2.38 -2.56 0.54; H -2.16 2.88 -0.18; H 3.25 1.62 -0.46; C -1.52 3.37 0.57; H 0.72 -2.46 2.75; O -0.33 -1.35 -3.56"}}, "barrier_to_diffusion_eV": {"r²SCAN+rVV10": 0.12, "rev-vdW-DF2": 0.13, "PBE0-D3(BJ)": 0.12, "r²SCAN": 0.09}, "the_step_across_that_top_in_r²SCAN+rVV10": {"gas's_move_Å": 6.8, "film's_largest_move_Å": 0.1, "smallest_ring_found_that_the_gas_passes_through": "our search found none, but can miss a large one", "top_above_the_minima_on_its_two_sides,_at_the_relaxations'_settings_eV": [0.11, 0.02]}}, "cell 3": {"search": "The potential tried 75 windows and relaxed 60 hops among 81 sites, in 25,224 force calls. The path repeats after 12.9 Å. DFT was run at 7 of its 8 tops, and at 9 of rival paths.", "highest_top": {"energy_above_the_free_gas_eV": {"r²SCAN+rVV10": -0.12, "rev-vdW-DF2": -0.13, "PBE0-D3(BJ)": -0.14, "r²SCAN": -0.02}, "r²SCAN+rVV10": {"it_is": "the highest of a few structures that were relaxed across the path, as no saddle converged near the proposed one", "zero-point_energy_above_the_free_gas's_eV": 0.01, "gas's_wavenumbers_per_cm": [30, 40, 40, 50, 2500], "gas's_bonds_Å": [1.112], "nearest_contacts_Å": "N···H 2.90, N···H 3.03, N···H 3.10, N···H 3.11, N···H 3.55, N···H 3.77", "gas's_Bader_charge": 0.0, "from_its_centre_to_the_untouched_film's_nearest_atom_Å": 2.87, "film's_largest_move_Å": "H 0.10", "film's_strain_energy_eV": 0.0, "film's_bonds_changed": "none", "gas's_atoms_from_its_centre_Å": "N 0.37 0.31 0.29; N -0.37 -0.31 -0.29", "film's_atoms_within_4_Å_of_that_centre": "H -2.56 0.85 1.22; H -1.86 2.37 -0.70; H -0.17 1.37 -2.90; H 1.93 2.88 -0.02; H -0.71 -0.04 -3.81; C -3.12 1.17 2.10; C -2.13 2.93 -1.61; C -0.11 0.87 -3.87"}}, "barrier_to_diffusion_eV": {"r²SCAN+rVV10": 0.06, "rev-vdW-DF2": 0.05, "PBE0-D3(BJ)": 0.05, "r²SCAN": 0.02}, "the_step_across_that_top_in_r²SCAN+rVV10": {"gas's_move_Å": 3.8, "film's_largest_move_Å": 0.4, "smallest_ring_found_that_the_gas_passes_through": "our search found none, but can miss a large one", "top_above_the_minima_on_its_two_sides,_at_the_relaxations'_settings_eV": [0.02, 0.03]}}, "cell 4": {"search": "The potential tried 75 windows and relaxed 129 hops among 90 sites, in 35,908 force calls. The path repeats after 12.6 Å. DFT was run at 4 of its 7 tops, and at 12 of rival paths.", "highest_top": {"energy_above_the_free_gas_eV": {"r²SCAN+rVV10": -0.11, "rev-vdW-DF2": -0.11, "PBE0-D3(BJ)": -0.12, "r²SCAN": -0.02}, "r²SCAN+rVV10": {"it_is": "the highest of a few structures that were relaxed across the path, as no saddle converged near the proposed one", "zero-point_energy_above_the_free_gas's_eV": 0.01, "gas's_wavenumbers_per_cm": ["soft", "soft", 50, 50, 2500], "gas's_bonds_Å": [1.112], "nearest_contacts_Å": "N···H 2.96, N···H 3.23, N···H 3.27, N···H 3.34, N···H 3.41, N···H 3.52", "gas's_Bader_charge": 0.0, "from_its_centre_to_the_untouched_film's_nearest_atom_Å": 2.98, "film's_largest_move_Å": "H 0.10", "film's_strain_energy_eV": 0.0, "film's_bonds_changed": "none", "gas's_atoms_from_its_centre_Å": "N -0.51 0.07 0.20; N 0.51 -0.07 -0.20", "film's_atoms_within_4_Å_of_that_centre": "H -1.65 -0.59 -2.45; H -0.55 2.64 -1.76; H -0.48 0.39 -3.35; H -1.03 -2.81 1.65; C -1.54 0.14 -3.25; H -0.02 -2.32 -2.86; H -2.07 1.05 -2.95; H 1.61 -2.60 -2.21; H -2.32 -1.97 2.52"}}, "barrier_to_diffusion_eV": {"r²SCAN+rVV10": 0.08, "rev-vdW-DF2": 0.08, "PBE0-D3(BJ)": 0.08, "r²SCAN": 0.03}}, "cell 5": {"search": "The potential tried 75 windows and relaxed 73 hops among 69 sites, in 22,849 force calls. The path repeats after 17.5 Å. DFT was run at 12 of its 12 tops, and at 4 of rival paths.", "highest_top": {"energy_above_the_free_gas_eV": {"r²SCAN+rVV10": -0.16, "rev-vdW-DF2": -0.14, "PBE0-D3(BJ)": -0.15, "r²SCAN": -0.02}, "r²SCAN+rVV10": {"it_is": "the highest of a few structures that were relaxed across the path, as no saddle converged near the proposed one", "zero-point_energy_above_the_free_gas's_eV": 0.02, "gas's_wavenumbers_per_cm": [60, 60, 70, 90, 2500], "gas's_bonds_Å": [1.112], "nearest_contacts_Å": "N···H 2.87, N···H 2.93, N···H 3.19, N···O 3.26, N···O 3.27, N···C 3.47", "gas's_Bader_charge": -0.01, "from_its_centre_to_the_untouched_film's_nearest_atom_Å": 2.7, "film's_largest_move_Å": "H 0.16", "film's_strain_energy_eV": 0.0, "film's_bonds_changed": "none", "gas's_atoms_from_its_centre_Å": "N 0.12 -0.41 -0.35; N -0.12 0.41 0.35", "film's_atoms_within_4_Å_of_that_centre": "H -0.58 1.89 -2.06; H 1.67 -1.77 1.73; O -2.96 0.01 -1.34; O -1.21 -2.28 1.98; H 1.46 -3.14 0.64; C 1.49 -2.85 1.69; C -1.46 1.99 -2.70; O -2.93 -2.25 -0.06; Si -2.74 -2.08 1.54; O -3.22 -0.61 1.97; Si -3.01 1.56 -1.80"}}, "barrier_to_diffusion_eV": {"r²SCAN+rVV10": 0.05, "rev-vdW-DF2": 0.07, "PBE0-D3(BJ)": 0.06, "r²SCAN": 0.02}, "the_step_across_that_top_in_r²SCAN+rVV10": {"gas's_move_Å": 3.4, "film's_largest_move_Å": 0.2, "smallest_ring_found_that_the_gas_passes_through": "our search found none, but can miss a large one", "top_above_the_minima_on_its_two_sides,_at_the_relaxations'_settings_eV": [0.03, 0.04]}}}, "notes_on_the_results": {"doubts": ["The search in cell 1 stopped at its limit, so a lower path is more likely to have been missed there.", "The search in cell 2 stopped at its limit, so a lower path is more likely to have been missed there.", "The search in cell 3 stopped at its limit, so a lower path is more likely to have been missed there.", "The relaxations from the two sides of cell 4's highest top ended in about the same place, so DFT hasn't shown what it joins.", "The search in cell 4 stopped at its limit, so a lower path is more likely to have been missed there."]}, "run_times": ["r²SCAN+rVV10 relaxation and vibrations of the free gas, in VASP (2 atoms): 443 s on 16 vCPUs (Intel Xeon).", "single points in r²SCAN+rVV10, then rev-vdW-DF2, then r²SCAN, then PBE0-D3(BJ), in VASP, 16 runs (2 to 146 atoms): 156 to 2,145 s each on 16 vCPUs (AMD EPYC, Intel Xeon).", "r²SCAN+rVV10 relaxation of the film alone, in VASP, 5 runs (144 atoms): 348 to 709 s each on 16 vCPUs (AMD EPYC, Intel Xeon).", "the search for sites and paths with the learned potential PET-MAD-S 1.6, 5 runs (146 atoms): 4,046 to 7,319 s each on 16 vCPUs (AMD EPYC, Intel Xeon).", "r²SCAN+rVV10 relaxation of the gas at a site, in VASP, 20 runs (146 atoms): 293 to 1,546 s each on 16 vCPUs (AMD EPYC, Intel Xeon).", "r²SCAN+rVV10 search for the saddle at a top, in VASP, 80 runs (146 atoms): 461 to 5,268 s each on 16 vCPUs (AMD EPYC, Intel Xeon).", "r²SCAN+rVV10 relaxations from both sides of the highest top, in VASP, 5 runs (146 atoms): 1,572 to 2,619 s each on 16 vCPUs (AMD EPYC, Intel Xeon).", "single points in r²SCAN+rVV10, in VASP, 10 runs (144 atoms): 317 to 587 s each on 16 vCPUs (AMD EPYC, Intel Xeon).", "r²SCAN+rVV10 vibrations of the gas in the held film, in VASP, 10 runs (146 atoms): 786 to 1,569 s each on 16 vCPUs (AMD EPYC, Intel Xeon)."]}